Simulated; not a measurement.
{"formula": "GaAl3As4", "space_group": "P-43m", "property": "lattice thermal conductivity", "of": {"temperature_K": 600}, "method": {"name": "the phonons' Boltzmann equation with three-phonon, four-phonon and isotope scattering, and wave-like tunnelling between branches, on forces from r²SCAN", "program": "The DFT code, phono3py 4.13 and FourPhonon 1.3, with our own scripts for the force constants", "known_error": "In our test of r²SCAN near 300 K on 44 crystals that are bonded in three dimensions, it lay typically 13% above single crystals' measured values and 50% above polycrystals', and one in ten was off by a factor of 2."}, "notes": ["The conductivity is the ordered model's. Scattering by disorder is left out, so the disordered alloy's may be several times lower, above all where it mixes unlike masses.", "The conductivity is a mean over directions, for the perfect lattice as it is at 0 K, whether or not that survives to this temperature.", "The force constants were fitted to the forces in 78 randomly displaced supercells, with Born charges found by perturbation theory with r²SCAN.", "The strongest bonds set the cubic forces' share, which says little of a loosely held atom.", "The carriers' medians are weighted by the heat that each mode carries, and that of the free path needn't be the product of the other two. These medians follow whichever modes still carry the heat, so more scattering can raise them.", "Branches are counted from the lowest at each wavevector.", "The phonons' mesh has 1,331 wavevectors, and a listed mode's share of the heat is that of all its equivalent wavevectors together. The modes nearest Γ also stand for the longer waves that the mesh misses, so their shares, and those of the lowest frequencies, depend on the mesh. The four-phonon rates are sampled at random, so the lifetime and share of a mode that is scattered mostly that way can be far off.", "Tunnelling between branches is in the conductivity, and is left out of the shares of the heat and of the medians. Tunnelling isn't calculated again for any figure in grains, with one isotope or without four-phonon scattering.", "The grains' walls are taken to scatter every phonon.", "Wavevectors q are in the reciprocal axes of the conventional cell.", "The remaining notes are on the crystal's structure and ground state.", "The gap in r²SCAN is typically 20 to 30% too narrow, by our tests."], "structure": {"cell": {"a": 5.677}, "sites": [["Ga", "1a", 0, 0, 0], ["Al", "3c", 0, 0.5, 0.5], ["As", "4e", 0.2504, 0.2504, 0.2504]], "relaxed_in": "r²SCAN", "starting_structure": "an ordered model of a disordered alloy, made by putting other elements into a structure from the Materials Project or the Crystallography Open Database and relaxing it with the learned potential PET-OMat"}, "values": {"conductivity_W_per_m_K": 21, "isotopically_pure_conductivity_W_per_m_K": 21, "conductivity_in_100_nm_grains_W_per_m_K": 9.6, "lattice_thermal_diffusivity_mm2_per_s": 12, "isochoric_heat_capacity_MJ_per_m3_K": 1.76, "heat_carriers": {"median_free_path_nm": 140, "median_speed_km_per_s": 2.8, "median_lifetime_ps": 44, "percent_of_heat_capacity_that_carries_half_the_heat": 1.5}, "frequency_below_which_heat_is_carried_cm-1": {"50%": 62, "90%": 124}, "percent_of_heat_by_frequency_cm-1": {"0 to 40": 26, "40 to 60": 23, "60 to 80": 21, "80 to 100": 11, "100 to 120": 7, "120 to 140": 5, "140 to 160": 2, "160 to 180": 3, "over 180": 3}, "percent_of_heat_by_branch": {"1": 29, "2": 25, "3": 22, "4": 2, "5": 2, "6": 4, "7 to 24": 16}, "modes_that_carry_the_most_heat": [{"branch": 3, "at": "q = (1/11, 0, 0)", "equivalent_wavevectors": 6, "frequency_cm-1": 28, "speed_km_per_s": 5.3, "lifetime_ps": 230, "percent_of_heat": 5.7}, {"branch": 3, "at": "q = (1/11, 1/11, 0)", "equivalent_wavevectors": 12, "frequency_cm-1": 44, "speed_km_per_s": 5.6, "lifetime_ps": 92, "percent_of_heat": 4.4}, {"branch": 1, "at": "q = (2/11, 1/11, 0)", "equivalent_wavevectors": 24, "frequency_cm-1": 35, "speed_km_per_s": 3.3, "lifetime_ps": 140, "percent_of_heat": 3.7}, {"branch": 1, "at": "q = (1/11, 1/11, 0)", "equivalent_wavevectors": 12, "frequency_cm-1": 20, "speed_km_per_s": 2.6, "lifetime_ps": 260, "percent_of_heat": 2.9}, {"branch": 3, "at": "q = (2/11, 1/11, 0)", "equivalent_wavevectors": 24, "frequency_cm-1": 66, "speed_km_per_s": 5.0, "lifetime_ps": 45, "percent_of_heat": 2.7}, {"branch": 2, "at": "q = (1/11, 1/11, 0)", "equivalent_wavevectors": 12, "frequency_cm-1": 29, "speed_km_per_s": 3.7, "lifetime_ps": 120, "percent_of_heat": 2.6}, {"branch": 1, "at": "q = (2/11, 1/11, 1/11)", "equivalent_wavevectors": 24, "frequency_cm-1": 39, "speed_km_per_s": 3.1, "lifetime_ps": 110, "percent_of_heat": 2.4}, {"branch": 1, "at": "q = (3/11, 2/11, 1/11)", "equivalent_wavevectors": 48, "frequency_cm-1": 54, "speed_km_per_s": 2.5, "lifetime_ps": 72, "percent_of_heat": 2.0}], "heat_capacity_weighted_anharmonic_linewidth_percent_of_frequency": 0.81, "cubic_forces_at_classical_thermal_displacements_percent_of_harmonic": 22, "four_phonon_percent_of_heat_carrying_phonons_scattering": 20, "tunnelling_percent_of_conductivity": 1}, "ground_state": {"method": "r²SCAN", "program": "dft", "energy_above_hull_meV_per_atom": 3, "magnetic_order": "none"}, "notes_on_the_results": {"notes": ["The conductivity would be 28% higher without four-phonon scattering, and unchanged in the relaxation-time approximation.", "Our own correction for the longest sound waves, which phono3py's mesh samples poorly, gives 9% of the conductivity.", "A separate calculation of its harmonic spectrum, by frozen waves, found no imaginary mode at its own wavevectors."]}, "run_times": {"this_property": ["Drawing of randomly displaced supercells: 1 s on 4 vCPUs (AMD EPYC).", "r²SCAN single point, 36 runs: from 6 s (32 atoms, 12 k-points) to 15 s (40 atoms, 16 k-points) on 16 vCPUs, summing to 6.5 min.", "r²SCAN single point, 46 runs: from 10 s (24 atoms, 2×2×2 k-mesh) to 24 s (40 atoms, 6 k-points) on 4 vCPUs (AMD EPYC), summing to 14 min.", "r²SCAN DFPT permittivity and Born charges with their ground state (8 atoms, 5×5×5 k-mesh, 5×5×5 k-mesh for the density and further k-points of its own for the field's response): 31 s on 4 vCPUs (AMD EPYC).", "phono3py and FourPhonon, phonon Boltzmann transport with three-phonon scattering and randomly sampled four-phonon processes, after a fit of force constants to given forces (8 atoms, 1,331 three-phonon q-points): 59 s on 16 vCPUs (Intel Xeon).", "Together these used 3.0 vCPU-hours."]}}